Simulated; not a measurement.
{"formula": "Ag5Zn6Al", "space_group": "Immm", "property": "orbital make-up of the electronic states", "method": {"name": "r²SCAN, with Löwdin's projections of the states", "program": "our DFT code", "known_error": "In our tests on 61 crystals, our DFT code and VASP agreed within 0.05 eV on a centre and 1 point on a share nine times in ten, but another choice of orbitals often changes a share by 10 to 60% of itself, and typically moves a centre by 0.1 eV, or by 0.3 for an early metal's d and 0.7 for a metal's p."}, "notes": ["Our DFT code projects the states on free atoms' orbitals, made orthogonal by Löwdin's method, and our own script averages over energy, so counts and shares are approximate.", "A shell's centre is the mean energy of the middle 80% of its filled states, over all its element's atoms, and its marks are the means around their 10% and 90% points. Its count includes its share of the bonds, so a formally empty shell has one too.", "In our tests against measurement (in arXiv:1505.05245 and arXiv:2007.11150), r²SCAN put the d states of Zn and Cd 1.6 to 3.2 eV too high.", "Energies are from the Fermi level, and states are counted down to −12 eV, or −17 for Zn 3d and Al 3p. A shell may have gaps between its marks, so its centre is a mean and needn't be a level. Weight in a distant band can pull a mark far out, and the centre too.", "Densities of states are of both spins, and are converged to about 5%, except beside narrow peaks and in dips. Those at the Fermi level are averaged over about 0.1 eV, so beside a steep edge they take in its tail."], "caution": "Some of these results are doubtful; see the notes after them.", "structure": {"cell": {"a": 4.061, "b": 7.471, "c": 12.219}, "sites": [["Ag", "2a", 0, 0, 0], ["Ag", "4i", 0, 0, 0.3361], ["Ag", "4j", 0.5, 0, 0.166], ["Zn", "4h", 0, 0.2493, 0.5], ["Zn", "8l", 0, 0.2503, 0.1659], ["Al", "2d", 0.5, 0, 0.5]], "relaxed_in": "r²SCAN", "starting_structure": "a calculated one from the Alexandria database"}, "values": {"filled_shells": {"Ag 4d": {"electrons_per_atom": 9.8, "centre_eV": -5.56, "lower_mark_eV": -7.0, "upper_mark_eV": -4.5}, "Zn 3d": {"electrons_per_atom": 10.0, "centre_eV": -7.97, "lower_mark_eV": -8.3, "upper_mark_eV": -7.2}, "Al 3p": {"electrons_per_atom": 3.3, "centre_eV": -3.97, "lower_mark_eV": -8.2, "upper_mark_eV": -0.8}}, "states_at_the_fermi_level_per_eV_per_atom": 0.26, "mean_states_per_eV_per_atom_in_ranges_from_the_fermi_level": {"−1.5 to 0 eV": 0.26, "−0.3 to 0 eV": 0.24, "0 to 0.3 eV": 0.23, "0 to 1.5 eV": 0.26}, "shares_at_the_fermi_level_percent": {"Al 3p": 13, "Ag 4d": 6, "Zn 3d": 1, "the rest": 80}, "states_at_the_fermi_level_per_eV_per_atom_of_its_element": {"Ag 4d": 0.036, "Zn 3d": 0.006, "Al 3p": 0.4}}, "ground_state": {"method": "r²SCAN", "program": "our DFT code", "energy_above_hull_meV_per_atom": 38, "magnetic_order": "none"}, "notes_on_the_results": {"notes": ["Within 1.5 eV of the Fermi level the density of states, per eV and atom and averaged over about 0.1 eV, is highest (0.32) at +0.85 eV. Within 1.5 eV of the Fermi level it is lowest (0.20) at +0.45 eV.", "The rest of the states lies in shells that aren't named, such as most elements' outer s, or in no orbital, as between the atoms. At the Fermi level it is so large that the named shells are a poor description. Most metals' empty p shells aren't projected on, so their neighbours' counts and shares take in part of that weight.", "The remaining notes are on the crystal's structure and ground state.", "The crystal's relaxation began in space group C2/m with 12 atoms in the primitive cell, and ended within 0.03 Å of the higher symmetry of space group Immm."]}, "run_times": {"this_property": ["Our DFT code, r²SCAN single point with density of states (12 atoms, 10×10×10 k-mesh, 18×18×18 k-mesh for the density of states): 2.0 min on 16 vCPUs (Intel Xeon)."]}}